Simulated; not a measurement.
{"formula": "Tl6Br3ClF2", "space_group": "C2/m", "property": "band gap", "method": {"name": "HSE06, without phonons or spin–orbit coupling, but for the values that name the coupling", "program": "dft", "known_error": "In our tests on ten halides of Tl or Pb, HSE06 without spin–orbit coupling missed the measured gap by 0.3 eV on average, either way."}, "notes": ["The change that spin–orbit coupling makes to the gap is from HSE06 made self-consistent with it.", "In our tests on five halides of Tl or Pb, HSE06's gap with the coupling was 0.4 to 1.0 eV narrower than the measured one.", "Coordinates of k are in the reciprocal axes of the conventional cell."], "structure": {"cell": {"a": 7.435, "b": 13.24, "c": 7.597, "beta": 110.29}, "sites": [["Tl", "4i", 0.2034, 0, 0.7013], ["Tl", "8j", 0.2434, 0.1817, 0.2905], ["Br", "2a", 0, 0, 0], ["Br", "4g", 0, 0.3507, 0], ["Cl", "2d", 0, 0.5, 0.5], ["F", "4h", 0, 0.1797, 0.5]], "relaxed_in": "r²SCAN+rVV10", "starting_structure": "a calculated one from the Alexandria database"}, "values": {"band_gap_eV": 2.4, "gap_type": "indirect", "valence_top_at": "Γ", "conduction_bottom_at": "zone-boundary point k = (0.5, 0.5, −0.5)", "least_direct_gap_eV": 2.6, "least_direct_gap_at": "Γ", "band_gap_with_spin_orbit_eV": 2.2, "least_direct_gap_with_spin_orbit_eV": 2.37}, "ground_state": {"method": "r²SCAN+rVV10", "program": "dft", "energy_above_hull_meV_per_atom": 63, "band_gap_eV": 1.99, "band_gap_with_spin_orbit_eV": 1.79, "magnetic_order": "none"}, "run_times": {"this_property": ["HSE06 single point with band energies, 2 runs (12 atoms): 7 s (18 k-points, bands at 1 k-point) and 11 s (3×3×3 k-mesh, bands at 2 k-points) on 16 vCPUs (AMD EPYC).", "HSE06+SOC single point with band energies (12 atoms, 18 k-points, bands at 1 k-point): 39 s on 16 vCPUs (AMD EPYC).", "Together these used 15 vCPU-minutes."]}}